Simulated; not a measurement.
{"formula": "ZnSc2S4", "space_group": "Pnma", "property": "elastic stiffness", "method": {"name": "r²SCAN, from the stresses under strains of about 1% with the atoms relaxed, at 0 K", "program": "dft", "known_error": "In our tests of r²SCAN on semiconductors and insulators without moments, the bulk modulus was typically 6% from the measured one (167 crystals), and the shear modulus 4%, mostly too high (57)."}, "notes": ["The constants are the independent ones, in Voigt's notation, with x along a and y in the plane of a and b.", "The first three moduli are a polycrystal's, as Hill's means of Reuss's and Voigt's bounds, and they give the sound speeds and the Debye temperature. The hydrostatic bulk modulus is a single crystal's, in the limit of zero pressure. The minimum conductivity is Cahill's estimate of what vibrations alone would carry in the same solid fully disordered, at high temperature, and isn't the crystal's.", "An elastically stable crystal can still have unstable vibrations.", "The remaining notes are on the crystal's structure and ground state.", "The gap in r²SCAN is typically 20 to 30% too narrow, by our tests."], "caution": "The crystal's structure or ground state is in some doubt; see the notes after the results.", "structure": {"cell": {"a": 12.806, "b": 7.418, "c": 6.104}, "sites": [["Zn", "4c", 0.0909, 0.25, 0.4133], ["Sc", "4a", 0, 0, 0], ["Sc", "4c", 0.2619, 0.25, 0.0029], ["S", "4c", 0.0895, 0.25, 0.7842], ["S", "4c", 0.4246, 0.25, 0.2501], ["S", "8d", 0.1686, 0.0037, 0.2393]], "relaxed_in": "r²SCAN", "starting_structure": "a guess, made by putting other elements into another crystal's structure, and relaxing or resizing it with learned potentials"}, "values": {"bulk_modulus_GPa": 78.1, "shear_modulus_GPa": 38.6, "young_modulus_GPa": 99.4, "poisson_ratio": 0.29, "elastically_stable": true, "elastic_constants_GPa": {"C11": 123, "C12": 49.9, "C13": 54.7, "C22": 124, "C23": 51.2, "C33": 147, "C44": 38.7, "C55": 39.3, "C66": 36.1}, "density_g_per_cm3": 3.25, "hydrostatic_bulk_modulus_GPa": 77.8, "bulk_modulus_bounds_GPa": [77.8, 78.4], "shear_modulus_bounds_GPa": [38.5, 38.7], "universal_anisotropy_index": 0.03, "bulk_over_shear_modulus": 2.02, "young_moduli_along_x_y_z_GPa": [94.0, 96.8, 114], "linear_compressibilities_along_x_y_z_per_TPa": [4.66, 4.79, 3.41], "longitudinal_sound_speed_km_per_s": 6.32, "transverse_sound_speed_km_per_s": 3.45, "mean_sound_speed_km_per_s": 3.85, "debye_temperature_K": 417, "minimum_lattice_thermal_conductivity_W_per_m_K": 0.97}, "ground_state": {"method": "r²SCAN", "program": "dft", "energy_above_hull_meV_per_atom": 29, "magnetic_order": "none"}, "notes_on_the_results": {"notes": ["The remaining notes are on the crystal's structure and ground state.", "Another structure of this formula, one from the Materials Project in space group Fd-3m, lies 26 meV per atom below the crystal."]}, "run_times": {"this_property": ["r²SCAN relaxation in a fixed cell for the elastic constants, 7 runs (28 atoms, 36 k-points): from 13 s (1 step) to 53 s (5 steps) on 16 vCPUs (Intel Xeon), summing to 3.6 min."]}}